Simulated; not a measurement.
{"formula": "CaIrF6", "space_group": "R-3", "property": "dielectric response", "method": {"name": "r²SCAN finite displacements for the vibrations and the Born charges, by forces and Berry phases, and HSE06 perturbation theory for the electronic permittivity, at 0 K, in its magnetic order", "program": "dft", "known_error": "In our tests of this method on magnetic insulators in which HSE06 gave a value, most of them with a U, the electronic permittivity was typically 5% from the measured one (12 crystals, whose mean errors reached 10%), and the static one typically 7% (15, many measured at room temperature, whose mean errors reached 21%), but no tested crystal had a moment on a 4d or 5d metal."}, "notes": ["Perturbation theory here doesn't take r²SCAN with spin, so the electronic permittivity is HSE06's, on the same structure.", "The indices and the reflectance, at normal incidence, hold well below the gap and above the vibrations, and the polarisability is by Clausius and Mossotti's relation. A single permittivity is a mean over directions, and the single index and the reflectance follow from the mean electronic permittivity. The principal indices are listed lowest first, and the birefringence is their spread.", "Tensors have x along a and y in the plane of a and b, and a Born tensor is that of the atom at its site's listed position, with a row for each direction of the field.", "The listed frequencies are harmonic, at Γ and transverse, with each degenerate set given once. Stability away from Γ wasn't calculated.", "The values leave out spin–orbit coupling.", "The remaining notes are on the crystal's structure and ground state.", "With spin–orbit coupling a gap in r²SCAN is usually too narrow, so it needn't be nearer the real one than the gap without.", "The magnetic orders were compared without spin–orbit coupling, which is strong on Ir, and can change which is lowest.", "r²SCAN can choose the wrong magnetic order, or give one to a crystal that really has none."], "caution": "Some of these results are doubtful; see the notes after them.", "values": {"static_permittivity": 4.8, "electronic_permittivity": 2.28, "ionic_permittivity": 2.52, "refractive_index": 1.51, "principal_refractive_indices": [1.504, 1.504, 1.523], "birefringence": 0.018, "reflectance_below_the_gap": 0.041, "electronic_polarisability_Å3_per_formula_unit": 8.54, "static_permittivity_tensor": [[4.69, 0, 0], [0, 4.69, 0], [0, 0, 5.02]], "electronic_permittivity_tensor": [[2.26, 0, 0], [0, 2.26, 0], [0, 0, 2.32]], "born_charges_e": [{"site": "Ca", "mean": 2.69, "tensor": [[2.58, -0.42, 0], [0.42, 2.58, 0], [0, 0, 2.92]]}, {"site": "Ir", "mean": 3.49, "tensor": [[3.44, 0.16, 0], [-0.16, 3.44, 0], [0, 0, 3.57]]}, {"site": "F", "mean": -1.03, "tensor": [[-0.99, -0.46, 0.54], [-0.54, -1.02, 0.57], [0.58, 0.51, -1.08]]}], "infrared_active_frequencies_cm-1": [171, 195, 212, 237, 314, 315, 547, 555], "permittivity_that_each_adds": [0.69, 0.42, 0.17, 0.05, 0.18, 0.27, 0.48, 0.26], "other_optical_frequencies_cm-1": [102, 171, 215, 217, 370, 634], "highest_polar_longitudinal_frequency_cm-1": 652}, "structure": {"cell": {"a": 5.29, "c": 14.804}, "sites": [["Ca", "3a", 0, 0, 0], ["Ir", "3b", 0, 0, 0.5], ["F", "18f", 0.0325, 0.3752, 0.2441]], "relaxed_in": "r²SCAN", "starting_structure": "a calculated one, made by putting other elements into a structure from the Materials Project or the Crystallography Open Database and relaxing it with the learned potential PET-OMat"}, "ground_state": {"method": "r²SCAN", "program": "dft", "energy_above_hull_meV_per_atom": 0, "magnetic_order": "ferromagnetic", "kind_of_order_is_decided_in_this_method": false}, "notes_on_the_results": {"notes": ["Of the 2.52 that the ions add to the mean permittivity, 0.69 comes from the vibration at 171 cm⁻¹ (kinetic energy 68% F and 30% Ca), 0.48 from that at 547 cm⁻¹ (83% F and 17% Ir) and 0.42 from that at 195 cm⁻¹ (53% Ca and 45% F). The polar vibrations' mean frequency, weighted by what each adds and taken over inverse squares, is 233 cm⁻¹.", "The lowest optical vibration's kinetic energy is 100% F, and the highest one's 100% F.", "Where the gap without exact exchange is narrow or closed, as it is here, HSE06's electronic permittivity can be far off.", "The structure's symmetry forbids piezoelectricity.", "For comparison, the crystal was relaxed again and calculated wholly in PBEsol, with a U of 2.5 eV on Ir. Its volume there is 5.2% larger. Its gap on the k-mesh is then 0.95 eV. That gives a mean electronic permittivity of 2.46 and a static one of 5.03, with the lowest vibration at 84 cm⁻¹. That relaxation, and any run in PBEsol with phonons or Berry phases, count in this record's times, but not in its values.", "The remaining notes are on the crystal's structure and ground state.", "The magnetic order is undecided, since the lowest states are too close to rank with confidence.", "The gap depends on the order: in r²SCAN and on the same k-points, another state, with opposed spins and no net moment, has a gap that is 0.09 eV wider.", "Without a U, the gap in r²SCAN of a compound with moments on an open d shell can be several times too narrow.", "Spin–orbit coupling takes the ground state's largest spin moment from 0.52 to 0.33 μB."]}, "run_times": {"this_property": ["r²SCAN finite-difference Γ-point phonons with their ground state (8 atoms, 7×7×7 k-mesh, spin-polarised): 3.1 min on 16 vCPUs (AMD EPYC).", "r²SCAN single point with Berry-phase polarisation (8 atoms, 7×7×7 k-mesh, spin-polarised): 17 s on 4 vCPUs (Intel Xeon).", "r²SCAN single point with Berry-phase polarisation, 8 runs (8 atoms, 7×7×7 k-mesh, spin-polarised): 13 to 36 s each on 16 vCPUs, summing to 2.9 min.", "HSE06 single point (8 atoms, 4×4×4 k-mesh, spin-polarised): 17 s on 16 vCPUs (AMD EPYC).", "HSE06 DFPT permittivity and Born charges with their ground state (8 atoms, 4×4×4 k-mesh, further k-points of its own for the field's response, spin-polarised): 2.5 min on 16 vCPUs (AMD EPYC).", "PBEsol+U single point, 6 runs (8 atoms, spin-polarised): from 6 s (50 k-points, light settings) to 17 s (7×7×7 k-mesh) on 4 vCPUs (AMD EPYC), summing to 60 s.", "PBEsol+U search for the lowest filling of the orbitals, 2 runs (8 atoms, 25 k-points, spin-polarised, light settings): 3 to 13 s each on 4 vCPUs (AMD EPYC).", "PBEsol+U relaxation (8 atoms, 196 k-points, spin-polarised, 7 steps): 10 s on 16 vCPUs (AMD EPYC).", "PBEsol+U single point with band energies (8 atoms, 7×7×7 k-mesh, bands at 174 k-points, spin-polarised): 9 s on 16 vCPUs (AMD EPYC).", "PBEsol+U single point with band energies (8 atoms, 7×7×7 k-mesh, bands at 30 k-points, spin-polarised): 16 s on 4 vCPUs (AMD EPYC).", "PBEsol+U DFPT Γ-point phonons, permittivity and Born charges with their ground state (8 atoms, 6×6×6 k-mesh, further k-points of its own for the field's response, spin-polarised): 53 s on 16 vCPUs (AMD EPYC).", "Together these used 2.8 vCPU-hours."]}}